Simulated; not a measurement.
{"formula": "Pd5Se", "space_group": "C2/m", "property": "surface energy and work function", "of": {"face": "(0 0 1)", "termination": "half a plane of Se, with Pd at 0.79 Å beneath it as cut"}, "method": {"name": "r²SCAN on a slab", "program": "dft", "known_error": "In our r²SCAN tests, work functions were 0.2 eV too low on average and up to 0.7 (37 faces of 16 crystals), and five elements' mean surface energies within 21% of measurement; compounds' are untested."}, "notes": ["The surface stress is rough: in our test on one face of a metal, it went from 0.8 to 1.9 N/m with the mesh and the thickness.", "The cut leaves half of one plane on each side, and a face that ends in a whole plane can have very different values.", "The cut breaks 34.7 Pd–Pd (2.71 to 3.19 Å) and 19.8 Pd–Se (2.46 to 2.72 Å) bonds per nm², for the two new faces together.", "The slab is bare and stoichiometric. A learned potential (PET-OMat) chose its cut and starting positions, from which r²SCAN relaxed it. A reconstruction may have been missed, and no other thickness was tried."], "values": {"surface_energy_J_per_m2": 1.07, "work_function_eV": 4.97, "tensile_surface_stress_averaged_over_directions_N_per_m": 2.5, "outer_atoms_move_out_from_slab_middle_A": {"Se": -0.47}}, "structure": {"cell": {"a": 9.22, "b": 4.381, "c": 5.435, "beta": 122.8}, "sites": [["Pd", "2a", 0, 0, 0], ["Pd", "4i", 0.3076, 0, 0.6737], ["Pd", "4i", 0.3586, 0, 0.2065], ["Se", "2c", 0, 0, 0.5]], "relaxed_in": "r²SCAN", "starting_structure": "a calculated one from the Alexandria database", "slab": {"atoms": 36, "thickness_A": 13.7, "surface_cell": {"a": 5.1, "b": 8.03, "gamma": 99.6}}}, "ground_state": {"method": "r²SCAN", "program": "dft", "energy_above_hull_meV_per_atom": 48, "magnetic_order": "none"}, "notes_on_the_results": {"notes": ["Another cut of this face gives 1.15 J/m², as the mean of its two sides."]}, "run_times": {"this_property": ["The learned potential PET-OMat, first guess at the structure, which DFT may not use (6 atoms): 10 s on 4 vCPUs (AMD EPYC).", "The learned potential PET-OMat, screening and relaxations of candidate slabs, 3 runs (at most 112 atoms): from 42 s (1 face) to 7.0 min (15 faces) on 16 vCPUs, summing to 8.7 min.", "r²SCAN relaxation in a fixed cell (42 atoms, 30 k-points, cell with vacuum, 6 steps): 7 s on one H100 GPU.", "r²SCAN relaxation in a fixed cell, 3 runs (cell with vacuum): from 40 s (18 atoms, 81 k-points, 5 steps) to 2.0 min (36 atoms, 40 k-points, 6 steps) on 16 vCPUs (AMD EPYC), summing to 3.4 min.", "r²SCAN single point (42 atoms, 56 k-points, cell with vacuum): 6 s on one H100 GPU.", "r²SCAN single point (6 atoms, 2,408 k-points): 4.0 min on 4 vCPUs (Intel Xeon Platinum 8488C).", "r²SCAN single point, 6 runs: from 24 s (6 atoms, 2,100 k-points) to 90 s (36 atoms, 77 k-points, cell with vacuum) on 16 vCPUs (AMD EPYC), summing to 5.0 min.", "Together these used 4.8 vCPU-hours and 13 s of an H100.", "These runs were for 4 cuts of its faces together."]}}